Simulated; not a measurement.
{"formula": "Co5(TeO3)4Br2", "space_group": "C2/c", "property": "a calculation that gave no result", "of": {"calculation": "the peeling of one layer"}, "method": {"name": "the peeling of one layer, for the crystal as relaxed in r²SCAN+U+rVV10 (U = 2.3 eV on Co)", "program": "The DFT code for the ground state"}, "notes": ["The remaining notes are on the crystal's structure and ground state.", "In our tests on oxides, the gap in r²SCAN with a U missed measured ones by 0.5 eV on average, and was about as often too wide as too narrow.", "r²SCAN+U+rVV10 can choose the wrong magnetic order, or give one to a crystal that really has none."], "caution": "Some of these results are doubtful; see the notes after them.", "structure": {"cell": {"a": 20.075, "b": 5.258, "c": 16.299, "beta": 124.04}, "sites": [["Co", "4e", 0, 0.2365, 0.25], ["Co", "8f", 0.0082, 0.2201, 0.618], ["Co", "8f", 0.0872, 0.2196, 0.4721], ["Te", "8f", 0.1249, 0.3118, 0.1395], ["Te", "8f", 0.1451, 0.2889, 0.8767], ["Br", "8f", 0.2407, 0.3168, 0.6019], ["O", "8f", 0.0413, 0.1638, 0.1456], ["O", "8f", 0.0634, 0.4951, 0.3673], ["O", "8f", 0.0698, 0.3919, 0.5686], ["O", "8f", 0.0773, 0.0097, 0.8554], ["O", "8f", 0.0938, 0.1388, 0.021], ["O", "8f", 0.1132, 0.34, 0.7477]], "relaxed_in": "r²SCAN+U+rVV10 (U = 2.3 eV on Co)", "starting_structure": "a calculated one from the Materials Project"}, "ground_state": {"method": "r²SCAN+U+rVV10", "program": "dft", "energy_above_hull_meV_per_atom": 0, "magnetic_order": "antiferromagnetic", "kind_of_order_is_decided_in_this_method": false}, "notes_on_the_results": {"notes": ["Those differ slightly, which adds to the error of any difference between the runs, and can by itself fail a check.", "One of the crystal's layers was to be taken out into vacuum, but its electrons with a U went into other orbitals than they fill in the crystal.", "The remaining notes are on the crystal's structure and ground state.", "The magnetic order is undecided, since the lowest states are too close to rank with confidence.", "The gap depends on the order: in r²SCAN+U+rVV10 and on the same k-points, another state, with a net moment of 3.0 μB per formula unit, has a gap that is 0.08 eV narrower."]}, "run_times": {"this_calculation": ["r²SCAN+U+rVV10 single point, 2 runs (46 atoms, spin-polarised): 73 s (40 k-points) and 89 s (10 k-points, cell with vacuum) on 16 vCPUs (AMD EPYC).", "r²SCAN+U+rVV10 relaxation in a fixed cell (46 atoms, 10 k-points, spin-polarised, cell with vacuum, 10 steps): 5.4 min on 16 vCPUs (AMD EPYC).", "r²SCAN+U+rVV10 relaxation in a fixed cell (46 atoms, 10 k-points, spin-polarised, cell with vacuum, 11 steps): 77 min on 32 vCPUs (AMD EPYC).", "Together these used 43 vCPU-hours."]}}